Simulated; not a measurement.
{"formula": "HfNi15Zn4", "space_group": "P4/mmm", "property": "magnetic ground state among collinear orders", "method": {"name": "r²SCAN", "program": "dft", "known_error": "On metals of V to Ni other than oxides and halides in our tests, it told rightly whether a magnet has a net moment or is an antiferromagnet in 82 of 96, made strong magnets' net moments 14% too large on average, and gave moments to 13 of 22 that have no magnetic order. Its competing phases and elements may have used any of our builds. Put on one zero, their energies agreed within 0.13 meV per atom in nine of ten, but about one magnetic run in fifty ended in another state."}, "notes": ["The moments are spins alone, and a site's is that within a sphere whose radius is about 0.4 of its atom's shortest bond.", "A label such as Ni1 counts that element's sites, in the structure's order.", "The values with spin–orbit coupling rest on a further run, with no atom moved and the spins started along c. All the others leave it out.", "Moments that are too large can reverse the polarisation's sign, as they do in iron.", "In our tests r²SCAN made most magnetic metals' net moments too large, a few by over half. A weak moment can be several times too large, and even a large one may not be real."], "caution": "Some of these results are doubtful; see the notes after them.", "values": {"magnetic_order": "ferromagnetic", "kind_of_order_is_decided_in_this_method": false, "net_moment_μB_per_formula_unit": 5.84, "magnetisation_T": 0.3, "site_moments_μB": {"Hf": -0.06, "Ni1": 0.07, "Ni2": 0.52, "Ni3": 0.58, "Ni4": 0.54, "Ni5": 0.31, "Ni6": 0.53}, "spin_polarisation_at_fermi_level_percent": -64, "with_spin_orbit": {"sizes_of_spin_moments_μB": {"Ni": {"from": 0.05, "to": 0.56}}, "net_spin_moment_μB_per_formula_unit": 5.59}, "without_it_on_the_same_k_points": {"sizes_of_spin_moments_μB": {"Ni": {"from": 0.05, "to": 0.56}}, "net_spin_moment_μB_per_formula_unit": 5.61}, "list_of_orders": [{"order": "parallel spins", "energy_meV_per_magnetic_atom": 0}, {"order": "spins opposed in none of the Ni4–Ni6 pairs at 2.49 Å, none of the Ni4–Ni4 pairs at 3.44 Å and all of the Ni5–Ni5 pairs at 3.80 Å", "energy_meV_per_magnetic_atom": 1.3}, {"order": "spins opposed in none of the Ni4–Ni6 pairs at 2.49 Å, all of the Ni4–Ni4 pairs at 3.44 Å and all of the Ni5–Ni5 pairs at 3.80 Å (0.3 to 0.6 μB on only 6/7 of the Ni)", "energy_meV_per_magnetic_atom": 10.8}]}, "structure": {"cell": {"a": 3.59, "c": 17.603}, "sites": [["Hf", "1a", 0, 0, 0], ["Ni", "1c", 0.5, 0.5, 0], ["Ni", "2e", 0, 0.5, 0.5], ["Ni", "2h", 0.5, 0.5, 0.2056], ["Ni", "2h", 0.5, 0.5, 0.4022], ["Ni", "4i", 0, 0.5, 0.1081], ["Ni", "4i", 0, 0.5, 0.3039], ["Zn", "2g", 0, 0, 0.2066], ["Zn", "2g", 0, 0, 0.4019]], "relaxed_in": "r²SCAN", "starting_structure": "a calculated one from the Alexandria database"}, "ground_state": {"method": "r²SCAN", "program": "dft", "energy_above_hull_meV_per_atom": 23}, "notes_on_the_results": {"notes": ["By their coarse meshes of k-points, the list's energies can be several meV off.", "The polarisation is averaged over about 0.1 eV, and is negative since it favours the minority spin.", "The magnetic order is undecided, since the lowest states are too close to rank with confidence. One of them has opposed spins and no net moment, and the values are for another.", "This is the lowest state found from 40 collinear starts. The list's distances and energies, per magnetic atom, are from rougher runs with fewer k-points, on the structure relaxed from parallel spins. With the full k-points, and relaxed only where that promised a gain, the best other state lies 1.1 meV per magnetic atom higher. The list leaves out further states, from +18.5 up. The atoms that count as magnetic here are 93% of the Ni."]}}